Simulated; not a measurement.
{"formula": "CuAu6Zn2", "space_group": "C2/m", "property": "electric field gradients and quadrupole couplings", "method": {"name": "r²SCAN", "program": "dft", "known_error": "These runs use's own PAW data, which differ from the ground state's."}, "notes": ["The gradients are for atoms at rest. Vzz is the tensor's principal value of largest size. A coupling is the size of eQVzz/h, for the isotope's tabulated quadrupole moment Q (Stone, IAEA, INDC(NDS)-0833, 2021). A site's number counts its element's sites in the structure's order.", "Spin–orbit coupling is left out, which can move the gradients at and beside Au. In our tests it moved some heavy elements' by next to nothing, and Bi's in Bi₂Se₃ by over half."], "caution": "Some of these results are doubtful; see the notes after them.", "values": {"sites": {"Cu": {"Vzz_1e21_V_per_m2": -2.3, "asymmetry": 0.84, "isotope": "63Cu", "quadrupole_coupling_size_MHz": 12.2, "highest_NQR_line_MHz": 6.79}, "Au1": {"Vzz_1e21_V_per_m2": 4.11, "asymmetry": 0.59, "Vzz_axis": "at 38° to its shortest bond (to Cu)", "isotope": "197Au", "quadrupole_coupling_size_MHz": 54.4, "highest_NQR_line_MHz": 28.7}, "Au2": {"Vzz_1e21_V_per_m2": -6.7, "asymmetry": 0.76, "Vzz_axis": "along a", "isotope": "197Au", "quadrupole_coupling_size_MHz": 88.6, "highest_NQR_line_MHz": 48.4}, "Au3": {"Vzz_1e21_V_per_m2": 11.1, "asymmetry": 0.34, "Vzz_axis": "at 48° to its shortest bond (to Zn)", "isotope": "197Au", "quadrupole_coupling_size_MHz": 147, "highest_NQR_line_MHz": 74.7}, "Zn": {"Vzz_1e21_V_per_m2": 0.96, "asymmetry": 0.37, "isotope": "67Zn", "quadrupole_coupling_size_MHz": 2.83, "highest_NQR_line_MHz": 0.826}}}, "structure": {"cell": {"a": 8.766, "b": 4.083, "c": 8.447, "beta": 106.21}, "sites": [["Cu", "2a", 0, 0, 0], ["Au", "4i", -0.0006, 0, 0.3134], ["Au", "4i", 0.3329, 0, 0.4393], ["Au", "4i", 0.3438, 0, 0.0912], ["Zn", "4i", 0.3272, 0, 0.7709]], "relaxed_in": "r²SCAN", "starting_structure": "a calculated one from the Alexandria database"}, "ground_state": {"method": "r²SCAN", "program": "dft", "energy_above_hull_meV_per_atom": 11, "magnetic_order": "none"}, "notes_on_the_results": {"notes": ["By Löwdin's projections in the DFT code, Au1's d orbitals hold 9.78 electrons, and dxy + dx²−y² − (dxz + dyz)/2 − dz² is 0.00, with z along the axis of Vzz; Au2's d orbitals hold 9.78 electrons, and dxy + dx²−y² − (dxz + dyz)/2 − dz² is 0.00, with z along the axis of Vzz; Au3's d orbitals hold 9.77 electrons, and dxy + dx²−y² − (dxz + dyz)/2 − dz² is −0.02, with z along the axis of Vzz. These counts move charge from anions to cations, so they compare only between sites with like neighbours, and to about 0.03 electron. A positive imbalance makes Vzz more positive, but uneven p orbitals, which aren't counted, often outweigh it.", "The gradient at Au1, Au2 and Au3 is less sure than the known error says. Those of linear gold(I) were 11 to 38% too small, and those of square-planar gold(III) up to 1.9 mm/s off, most of all where the measured one is near zero.", "At Cu and Zn, a coarser mesh of k-points may change the gradient by up to a quarter, or by 0.04 × 10²¹ V/m² where it is small.", "Where the asymmetry is near 1, Vzz's sign and axis say little.", "The remaining notes are on the crystal's structure and ground state.", "Another structure of this formula, one from Alexandria in space group P4_2/mnm, lies 8 meV per atom below the crystal."]}, "run_times": {"this_property": ["r²SCAN single point with electric field gradients (9 atoms, 2,800 k-points): 2.1 min on 16 vCPUs (Intel Xeon).", "r²SCAN single point with electric field gradients on a coarser k-mesh as a check (9 atoms, 1,296 k-points): 1.8 min on 4 vCPUs (Intel Xeon).", "r²SCAN single point (9 atoms, 675 k-points): 19 s on 16 vCPUs (Intel Xeon).", "Together these used 45 vCPU-minutes."]}}